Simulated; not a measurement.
{"step": "MoO* → Mo* + O*", "face": "Mo₃Si(110)", "about": "Part of a network of reactions for the thermal atomic layer deposition of Mo3Si on itself. The slab was cut from the crystal at rev-vdW-DF2's lattice (a = 4.891 Å), and is 6.7 Å thick, with its lowest 44% of atoms held and Si outermost. In rev-vdW-DF2 it had the lowest surface energy of 15 endings of 5 low-index faces that aren't polar, each in its smallest cell, at chemical potentials midway between those of the film's equilibria with its two neighbouring solids. In rev-vdW-DF2's tests of this slab with Cl, CO and an adatom, a finer k-mesh than the energies' moved an energy of adsorption by up to 0.008 eV (0.5%), a wider cell (where the site was the same) by 0.005 eV (0.3%), and more held layers by 0.05 eV (3.1%), where the percentages are of those energies' mean size.", "method": "Plane-wave PAW DFT in our DFT code. rev-vdW-DF2 made the structures and vibrations, from starts that learned potentials proposed, and r²SCAN+rVV10, optB88-vdW and RPBE are single points on those structures. optB88-vdW is close kin to rev-vdW-DF2, so their agreement shows little, and RPBE has no dispersion, so it binds large fragments too weakly. A star marks what is adsorbed. Each fragment is alone in its cell on a clean face, where a film that grows is crowded and rough. Energies are electronic, with no zero-point energy unless they say so. The slab is Mo48Si24, with its lowest 32 atoms held, in a cell of 1.35 nm² by 22.5 Å, with a dipole correction. Its k-mesh is 2×2 shifted for structures and 3×3 shifted for energies, which are extrapolated from a Gaussian smearing of 0.2 eV. Each energy had a search for lower electronic states. rev-vdW-DF2's also tested for a magnet, and the other methods have spin only where it found one. Wavenumbers are with the slab held still, so by the reduced mass the stretch of a bond to one of its atoms is too low, by up to about half where that atom is much the lighter. Reactants and products are each at their lowest found, and apart, from runs that aren't among those timed here. Atoms count as bonded within 1.22 times the sum of their covalent radii plus 0.1 Å, and hollows of different stacking aren't told apart.", "search": "The learned potential PET-MAD began 18 scans and 40 guesses with the bonds half made, and refined the lowest, which it also tried at 24 other places. Another learned potential climbed from 32 copies of the lowest tops. DFT tried 1 of the lowest paths, and a lower one may exist. Moves between sites and conformers are taken to be faster than the step. One calculator jumped between all these structures, which is the likely cause of any warning on its trajectory's energy.", "known_errors": ["Against 15 barriers of small molecules on Ru, Rh, Ir and NiAl, derived from measurements (three are those of functionals that match molecular beams, one of them RPBE), the mean absolute error was 0.41 eV (46% of the mean size) in rev-vdW-DF2, 0.50 (55%) in r²SCAN+rVV10, 0.35 (39%) in optB88-vdW and 0.16 (18%) in RPBE. On average rev-vdW-DF2 put the 7 from the gas 0.56 eV (77%) too low, the 5 splittings on the surface 0.29 eV (31%) too low and the 3 recombinations 0.28 eV (22%) too high. In rev-vdW-DF2, 29 differences between them of over 0.2 eV (0.87 on average) were 58% off, and 86% had the right sign. So rev-vdW-DF2 missed our pass mark (0.2 eV and 25%, with differences under 50% off and 85% right in sign). RPBE met it. Trends between faces are barely tested. No measured case had a halogen, a precursor or a large ligand, or was on Mo or a silicide.", "In all 26 whole reactions that were checked against tabulated enthalpies (of metal halides, carbonyls and RuO₄), all four methods put the way from the gaseous precursor to the film too far uphill, by a mean 1.6 to 1.9 eV a molecule (47% to 57% of the mean size). Their spread doesn't show this error, and how it's shared among the steps is unknown.", "A random 162 steps were searched again on PET-MAD alone, about three times as hard and from another seed. In rev-vdW-DF2 its top was over 0.1 eV lower (about 14% of a typical barrier) in 24, and that much higher in 11. Only 10 of the lower ones were converged saddles that lead to the products, and those were at most 0.5 eV lower.", "As a test of the program alone, VASP made r²SCAN+rVV10 single points on the same structures for 1099 steps of smaller fragments without spin. Its barriers differed from our DFT code's by a mean 0.004 eV (0.6% of their mean size), and by at most 0.03."], "outcome": "The top is a saddle that was converged on DFT's forces, with a negative curvature along its mode. DFT relaxations from its two sides gave the structures before and after it. Those could stop at 0.05 eV/Å, so either may be a shelf and no true minimum.", "top_above_the_reactants_eV": {"rev-vdW-DF2": 0.93, "r²SCAN+rVV10": 0.95, "optB88-vdW": 0.92, "RPBE": 1.0, "range": "0.08 eV, 8% of their mean size (0.03 eV without RPBE)"}, "reaction_energy_eV": {"rev-vdW-DF2": 0.62, "r²SCAN+rVV10": 0.66, "optB88-vdW": 0.62, "RPBE": 0.72, "range": "0.10 eV, 15% of their mean size (0.04 eV without RPBE)", "signs": "agree"}, "rates": {"about": "By transition-state theory, at kT/h over the highest in free energy of the top and the two sides, with no tunnelling, diffusion or count of equivalent paths. Where two fragments meet, a constant is per site, and is to be multiplied by both coverages. The adsorbate's atoms vibrate harmonically on a rigid slab, with imaginary modes and those under 50 cm⁻¹ raised to that, which understates the entropy of what is loosely bound.", "°C": [200, 300, 400], "forward": {"rev-vdW-DF2_zero_point_change_to_the_top_eV": -0.02, "rev-vdW-DF2_prefactor_over_the_top_at_300_°C_per_s": "5.6e+12", "log10_rate_constant_per_s": {"rev-vdW-DF2": [3.1, 4.8, 6.0], "r²SCAN+rVV10": [2.8, 4.5, 5.8], "optB88-vdW": [3.2, 4.9, 6.1], "RPBE": [2.3, 4.2, 5.5], "range": [0.9, 0.7, 0.6], "range_without_RPBE": [0.4, 0.4, 0.3]}}, "backward": {"rev-vdW-DF2_zero_point_change_to_the_top_eV": -0.02, "rev-vdW-DF2_prefactor_over_the_top_at_300_°C_per_s": "4.7e+12", "log10_rate_constant_per_s": {"rev-vdW-DF2": [9.5, 10.1, 10.5], "r²SCAN+rVV10": [9.7, 10.2, 10.6], "optB88-vdW": [9.6, 10.2, 10.6], "RPBE": [9.9, 10.4, 10.8], "range": [0.4, 0.3, 0.3], "range_without_RPBE": [0.2, 0.1, 0.1]}}}, "in_rev-vdW-DF2": {"apart": {"MoO*": "Mo to 3 Mo and 3 Si; O to 1 Si", "Mo*": "Mo to 3 Mo and 3 Si", "O*": "O to 2 Mo and 1 Si"}, "along_the_path": {"before": {"eV_against_the_top_on_the_structures_mesh": -0.7, "parting_Mo1–O2_Å": 1.91, "bonded": "Mo to 3 Mo and 3 Si; O to 1 Si"}, "top": {"eV_against_the_top_on_the_structures_mesh": 0.0, "parting_Mo1–O2_Å": 2.95, "bonded": "Mo to 3 Mo and 3 Si; O to 1 Mo and 1 Si"}, "after": {"eV_against_the_top_on_the_structures_mesh": -0.29, "parting_Mo1–O2_Å": 3.69, "bonded": "Mo to 3 Mo and 3 Si; O to 2 Mo and 1 Si"}}, "at_the_top": {"bonds_to_the_slab_Å": {"Mo1–Mo(s)": [2.36, 2.75, 2.8], "Mo1–Si(s)": [2.55, 2.68, 2.74], "O2–Si(s)": [1.7], "O2–Mo(s)": [2.01]}, "bader_charge_e": -1.14, "bader_charges_e": {"Mo1": 0.2, "O2": -1.33}, "work_function_eV": {"clean": 4.7, "with_it": 4.66}, "d_band_centre_of_the_bonded_atoms_when_clean_eV": -0.34, "largest_move_of_a_slab_atom_Å": 0.16, "wavenumbers_cm-1": "78 107 147 207 345 582", "structure_Å": "Mo1 0.00 0.00 0.81; O2 0.39 2.91 1.09; Mo(s) -0.65 1.27 -1.60; Mo(s) 1.36 -0.15 -1.57; Mo(s) -1.10 -1.49 -0.65; Si(s) 1.44 1.99 0.13; Si(s) 1.28 -2.26 0.13; Si(s) -2.60 0.52 0.12; Mo(s) -0.25 3.99 -0.48"}}, "doubts": ["Some of these results are doubtful; see the notes after them."], "notes_on_the_results": {"doubts": ["On a rigid slab the saddle has no imaginary mode, so its lowest one is left out of the rates."]}, "run_times": ["a search for a fragment's poses with the learned potential PET-MAD (74 atoms): 119 s on 16 vCPUs (AMD EPYC).", "a search for a step's saddles with the learned potential PET-MAD (74 atoms): 631 s on 16 vCPUs (AMD EPYC).", "rev-vdW-DF2 search for a saddle and its ends in our DFT code, with the learned potential PET-MAD choosing the steps (74 atoms): 710 s on 16 vCPUs (AMD EPYC).", "rev-vdW-DF2 relaxation of a slab in our DFT code (72 atoms): 31 s on 16 vCPUs (AMD EPYC).", "rev-vdW-DF2 single point on a slab in our DFT code, with a search for lower electronic states, 3 runs (72 to 74 atoms): 19 to 334 s each on 16 vCPUs (AMD EPYC).", "r²SCAN+rVV10 single point on a slab in our DFT code, with a search for lower electronic states, 2 runs (72 to 74 atoms): 95 to 145 s each on 16 vCPUs (AMD EPYC).", "optB88-vdW single point on a slab in our DFT code, with a search for lower electronic states, 2 runs (72 to 74 atoms): 30 to 37 s each on 16 vCPUs (AMD EPYC).", "RPBE single point on a slab in our DFT code, with a search for lower electronic states, 2 runs (72 to 74 atoms): 39 to 44 s each on 16 vCPUs (AMD EPYC).", "searches for saddles and their ends with a learned potential, and not DFT (74 atoms): 24 s on one shared H100.", "rev-vdW-DF2 force constants of an adsorbate by finite differences in our DFT code (74 atoms): 240 s on 16 vCPUs (AMD EPYC)."]}